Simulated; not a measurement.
{"formula": "Ni3Al5", "space_group": "C2/c", "property": "orbital make-up of the electronic states", "method": {"name": "r²SCAN, with Löwdin's projections of the states", "program": "our DFT code", "known_error": "In our tests on 61 crystals, our DFT code and VASP agreed within 0.05 eV on a centre and 1 point on a share nine times in ten, but another choice of orbitals often changes a share by 10 to 60% of itself, and typically moves a centre by 0.1 eV, or by 0.3 for an early metal's d and 0.7 for a metal's p."}, "notes": ["Our DFT code projects the states on free atoms' orbitals, made orthogonal by Löwdin's method, and our own script averages over energy, so counts and shares are approximate.", "A shell's centre is the mean energy of the middle 80% of its filled states, over all its element's atoms, and its marks are the means around their 10% and 90% points. Its count includes its share of the bonds, so a formally empty shell has one too.", "Energies are from the Fermi level, and states are counted down to −12 eV, or −17 for Al 3p. A shell may have gaps between its marks, so its centre is a mean and needn't be a level. Weight in a distant band can pull a mark far out, and the centre too.", "Densities of states are of both spins, and are converged to about 5%, except beside narrow peaks and in dips. Those at the Fermi level are averaged over about 0.1 eV, so beside a steep edge they take in its tail.", "The rest of the states lies in shells that aren't named, such as most elements' outer s, or in no orbital, as between the atoms. Most metals' empty p shells aren't projected on, so their neighbours' counts and shares take in part of that weight."], "structure": {"cell": {"a": 9.891, "b": 9.115, "c": 4.999, "beta": 113.63}, "sites": [["Ni", "4e", 0, 0.0175, 0.25], ["Ni", "8f", 0.1414, 0.3152, 0.5517], ["Al", "4e", 0, 0.5246, 0.25], ["Al", "8f", 0.1059, 0.2123, 0.0384], ["Al", "8f", 0.2221, 0.0573, 0.6894]], "relaxed_in": "r²SCAN", "starting_structure": "a calculated one from the Alexandria database"}, "values": {"filled_shells": {"Ni 3d": {"electrons_per_atom": 8.9, "centre_eV": -2.52, "lower_mark_eV": -4.0, "upper_mark_eV": -1.3}, "Al 3p": {"electrons_per_atom": 2.3, "centre_eV": -4.57, "lower_mark_eV": -8.8, "upper_mark_eV": -1.1}}, "states_at_the_fermi_level_per_eV_per_atom": 0.22, "mean_states_per_eV_per_atom_in_ranges_from_the_fermi_level": {"−1.5 to 0 eV": 0.41, "−0.3 to 0 eV": 0.27, "0 to 0.3 eV": 0.2, "0 to 1.5 eV": 0.3}, "shares_at_the_fermi_level_percent": {"Al 3p": 43, "Ni 3d": 39, "the rest": 18}, "states_at_the_fermi_level_per_eV_per_atom_of_its_element": {"Ni 3d": 0.23, "Al 3p": 0.15}}, "ground_state": {"method": "r²SCAN", "program": "our DFT code", "energy_above_hull_meV_per_atom": 114, "magnetic_order": "none"}, "notes_on_the_results": {"notes": ["Within 1.5 eV of the Fermi level the density of states, per eV and atom and averaged over about 0.1 eV, is highest (0.72) at the lower end of that range. Within 1.5 eV of the Fermi level it is lowest (0.18) at +0.35 eV."]}, "run_times": {"this_property": ["Our DFT code, r²SCAN single point with density of states (16 atoms, 288 k-points, 1,400-point k-mesh for the density of states): 68 s on 16 vCPUs (Intel Xeon)."]}}